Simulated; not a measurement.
{"formula": "CaRu4Sn6", "space_group": "I-42m", "property": "vacancy", "of": {"defect": "Ca vacancy", "charge": 0}, "method": {"name": "r²SCAN supercell, relaxed in a fixed cell", "program": "dft", "known_error": "In 25 pure metals the vacancy's energy was 0.3 eV from the measured one on average and up to 1.1 eV off; no alloy or metallic compound was checked, and of magnetic compounds only two oxides, whose O vacancies were 0.3 and 0.9 eV too high."}, "notes": ["It is in a supercell of 55 atoms that repeats every 9.8 Å.", "In the compound the chemical potential of Ca is at most its element's, and wherever it is lower, the vacancy costs less by as much.", "The values leave out spin–orbit coupling."], "values": {"formation_energy_with_its_atom_put_in_its_element_eV": 3.38, "the_same_with_no_atom_moved_eV": 3.65, "element_as": "fcc Ca (space group Fm-3m)", "change_of_net_moment_muB": 0.0}, "structure": {"cell": {"a": 6.886, "c": 9.845}, "sites": [["Ca", "2a", 0, 0, 0], ["Ru", "8i", 0.1665, 0.1665, 0.4189], ["Sn", "4c", 0, 0.5, 0], ["Sn", "8i", 0.1788, 0.1788, 0.7076]], "relaxed_in": "r²SCAN", "starting_structure": "a calculated one from the Open Quantum Materials Database"}, "ground_state": {"method": "r²SCAN", "program": "dft", "energy_above_hull_meV_per_atom": 0, "magnetic_order": "none"}, "notes_on_the_results": {"notes": ["Relaxing moves the nearest atoms: 4 Ru by 0.09 Å outwards; 12 Sn by up to 0.16 Å inwards.", "A learned potential (PET-OMat) gave DFT its first guess, and found no other low minimum by pushing the atoms around this vacancy."]}, "run_times": {"this_property": ["The learned potential PET-OMat, relaxations of a supercell with a vacancy (54 atoms, 1 defect position): 27 s on 16 vCPUs (AMD EPYC).", "r²SCAN relaxation in a fixed cell, 2 runs (3×3×3 k-mesh, 5 steps): 56 s (55 atoms) and 91 s (54 atoms) on 16 vCPUs (Intel Xeon).", "r²SCAN single point, 5 runs: from 53 s (11 atoms, 800 k-points) to 2.4 min (54 atoms, 160 k-points) on 16 vCPUs, summing to 7.4 min.", "r²SCAN single point (11 atoms, 135 k-points): 21 s on 4 vCPUs (Intel Xeon).", "Together these used 2.8 vCPU-hours.", "Its runs, timed or not, include those on the perfect crystal, but not any shared ones behind its element's energy."]}}